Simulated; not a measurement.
{"formula": "YbCu2", "space_group": "Imma", "property": "relaxed structure and formation energy", "method": {"name": "r²SCAN", "program": "our DFT code", "known_error": "On alloys and other crystals with few anions or none in our tests, it missed measured formation enthalpies by 0.05 eV per atom and volumes by 1.5% on average."}, "notes": ["A learned potential took the relaxation's first steps, and DFT finished it. No distortion of lower symmetry was looked for, except any that an order of spins or orbitals brings, so the crystal may be unstable against one.", "The values with spin–orbit coupling rest on a further run, with no atom moved. All the others leave it out. In our tests on six compounds, our DFT code and VASP differed by 0.01 eV per atom on average in the coupling's effect on the formation energy.", "The hull is built from a list of measured and predicted phases of these elements, in the same method. Most of those were relaxed by a learned potential and then loosely by DFT, which in a few left the potential's cell as it was.", "In our tests the cohesive energies of 22 transition metals missed by 0.4 eV per atom on average, and a compound carries its elements' errors in proportion.", "The states at the Fermi level are averaged over about 0.1 eV.", "The formation energy is relative to fcc Yb and fcc Cu.", "r²SCAN binds trivalent Yb too weakly, by about 0.6 eV for each Yb atom beyond its usual error, and divalent YbCl₂ by 0.4, in our tests against measurement. It also puts Yb's filled 4f levels too high, which narrows the gap of a compound of divalent Yb or closes it."], "caution": "Some of these results are doubtful; see the notes after them.", "values": {"formation_energy_eV_per_atom": -0.219, "energy_above_hull_meV_per_atom": 0, "cohesive_energy_eV_per_atom": 3.49, "band_gap_eV": 0.0, "states_at_fermi_level_per_eV_per_atom": 0.57, "unenhanced_sommerfeld_coefficient_mJ_per_K2_per_mol_of_atoms": 1.34, "density_g_per_cm3": 9.57, "volume_Å3_per_atom": 17.35, "magnetic_order": "none", "formation_energy_with_spin_orbit_eV_per_atom": -0.235, "band_gap_with_spin_orbit_eV": 0.0, "states_at_fermi_level_with_spin_orbit_per_eV_per_atom": 1.22, "dimensions_of_bonding": 3, "is_polar": false, "nearest_neighbours_Å": {"Cu–Cu": 2.46, "Yb–Cu": 2.92}, "neighbours": {"Yb": "12 Cu at 2.92 to 3.09 Å and 4 Yb (2 at 3.47 and 2 at 3.61 Å)", "Cu": "4 Cu (2 at 2.46, 1 at 2.49 and 1 at 2.60 Å) and 6 Yb at 2.92 to 3.09 Å"}, "lowest_mixture_of_other_formulas": [{"formula": "YbCu5", "space_group": "P6/mmm", "share_of_atoms": 0.5, "formation_energy_eV_per_atom": -0.168, "structure_is_from": "the Materials Project"}, {"formula": "YbCu", "space_group": "Pnma", "share_of_atoms": 0.5, "formation_energy_eV_per_atom": -0.225, "structure_is_from": "the Materials Project"}], "energy_above_that_mixture_meV_per_atom": -22}, "measured": ["Measured at an unlisted temperature: a = 4.291 Å, b = 6.899 Å and c = 7.386 Å (Iandelli and Palenzona, Journal of the Less-Common Metals 25, 333, 1971; COD 1524587). The relaxed volume is 4.8% smaller. In the measured cell, the relaxed fractional coordinates put every atom within 0.08 Å of its measured place.", "The measured valence of the f ion is 2.20, at room temperature, by x-ray absorption spectroscopy, on a polycrystal (Yamaoka et al., Physical Review B, 2024).", "Measured: volume 18.22 Å³/atom (diffraction)."], "structure": {"cell": {"a": 4.231, "b": 6.793, "c": 7.244}, "sites": [["Yb", "4e", 0, 0.25, 0.0478], ["Cu", "8h", 0, 0.0585, 0.663]], "relaxed_in": "r²SCAN", "before_relaxation": {"source": "a measured one from the Crystallography Open Database", "space_group": "Imma", "cell": {"a": 4.291, "b": 6.899, "c": 7.386}, "sites": [["Yb", "4e", 0, 0.25, 0.038], ["Cu", "8h", 0, 0.051, 0.665]]}}, "notes_on_the_results": {"notes": ["Learned potentials relaxed some other structures of this formula and put them higher, and DFT didn't calculate them, so one may still be lower. The nearest are in space groups P6/mmm and P6_3/mmc, and are estimated to lie about 25 and 25 meV per atom higher.", "The relaxed crystal is itself among the listed phases, one from the Materials Project, and the Materials Project or the COD lists a sample in its space group.", "No lower state came from starting with parallel or opposed spins.", "Spin–orbit coupling's change in the states at the Fermi level is so large that it may come from a sharp peak in the density of states, and is then unreliable."]}, "run_times": {"relaxation_and_ground_state": ["Our DFT code, r²SCAN single point, 10 runs: from 10 s (6 atoms, 320 k-points, light settings) to 2.2 min (6 atoms, 320 k-points, spin-polarised, light settings) on 4 vCPUs (AMD EPYC), summing to 9.2 min.", "Our DFT code, r²SCAN single point, 2 runs (12 atoms, 180 k-points, spin-polarised, light settings): 35 to 44 s each on 16 vCPUs (AMD EPYC).", "Our DFT code, r²SCAN relaxation (6 atoms, 360 k-points, 8 steps): 2.1 min on 4 vCPUs (AMD EPYC).", "Our DFT code, r²SCAN single point with band energies (6 atoms, 500 k-points, bands at 317 k-points): 14 s on 16 vCPUs (AMD EPYC).", "Our DFT code, r²SCAN single point with density of states (6 atoms, 256 k-points, 2,048-point k-mesh for the density of states): 41 s on 4 vCPUs (AMD EPYC).", "Our DFT code, r²SCAN+SOC single point with density of states (6 atoms, 256 k-points, 2,048-point k-mesh for the density of states): 3.9 min on 16 vCPUs (Intel Xeon).", "Together these used 2.2 vCPU-hours."]}}